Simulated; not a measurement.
{"series": "A surface atom desorbs with its end groups (the surface: bare GaAs(110); the earlier steps: 3 × X₂ on one Ga; what leaves with it: X₃; the atom: Ga)", "what_changes": "the halogen X", "about": "These values are gathered from the members' own records, and the series may have further members that aren't given here. A pair of members is compared in the methods that have both. The methods disagree on it if two put it in opposite orders, each by more than any stated margin, and it's otherwise too close to tell if one is within that margin. Signs are counted likewise. A percentage is null where the mean size is within the margin. Agreement between methods doesn't show that they're right.", "quantities": [{"quantity": "the largest rise on the whole way from the reactants to the products, any desorption included, in eV", "methods_and_checks": ["Plane-wave PAW DFT on slabs in VASP 6.6.1, with no zero-point terms. A learned potential proposed the structures, r²SCAN+rVV10 converged them, and any other method is a single point on those. This sort of step hasn't been checked against measurements. Where 17 saddles from the same search were set against experiments, mostly for small molecules on silicon and metals, r²SCAN+rVV10's energy from the gas was off by 0.38 eV on average (70% of their mean size), and too low in 16. These checks, and any counts of repeated searches, are from calculations in our DFT code, another code. The quickest 26 of 28 steps that were searched afresh in both codes had the same sort of outcome, though in one a search found only a part of the path. Their r²SCAN+rVV10 barriers and other energies differed by a mean 0.018 eV (under 2%), and by at most 0.05 eV but for two reaction energies (0.13 and 0.28 eV), whose searches probably found different products. The other 2 weren't compared. RPBE has no dispersion term, so can put a state that dispersion binds, as it does a large adsorbed molecule, far too high. The methods' agreement is therefore also counted without it."], "members": [{"member": "Cl", "note": "No saddle was found.", "HSE06-D3(BJ)": 1.28, "rev-vdW-DF2": 0.92, "RPBE": 0.0}, {"member": "Br", "note": "No saddle was found.", "HSE06-D3(BJ)": 1.36, "rev-vdW-DF2": 1.01, "RPBE": 0.0}]}, {"quantity": "the reaction energy, in eV", "methods_and_checks": ["Plane-wave PAW DFT on slabs in VASP 6.6.1, with no zero-point terms. A learned potential proposed the structures, r²SCAN+rVV10 converged them, and any other method is a single point on those. This sort of step hasn't been checked against measurements. Where 17 saddles from the same search were set against experiments, mostly for small molecules on silicon and metals, r²SCAN+rVV10's energy from the gas was off by 0.38 eV on average (70% of their mean size), and too low in 16. These checks, and any counts of repeated searches, are from calculations in our DFT code, another code. The quickest 26 of 28 steps that were searched afresh in both codes had the same sort of outcome, though in one a search found only a part of the path. Their r²SCAN+rVV10 barriers and other energies differed by a mean 0.018 eV (under 2%), and by at most 0.05 eV but for two reaction energies (0.13 and 0.28 eV), whose searches probably found different products. The other 2 weren't compared. RPBE has no dispersion term, so can put a state that dispersion binds, as it does a large adsorbed molecule, far too high. The methods' agreement is therefore also counted without it."]}]}